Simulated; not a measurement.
{"film": "amorphous InGaZnO₄ of low density (4.75 g/cm³)", "defect": "one added H", "method": "Plane-wave PAW DFT in VASP 6.6.1, with the potentials In_d, Ga_d_GW, Zn, O and H, at 450 eV, in a periodic amorphous cell of about 72 metal atoms, made self-consistent at the one k-point (¼, ¼, ¼). Each run begins with a rough one in PBEsol, which in a charged cell gives a BRMIX warning, as it starts from neutral atoms. Every run is a single point at a structure that r²SCAN relaxed in our DFT code, in a cell that a learned potential had quenched. A defect's structure is a minimum from a search about one site. It needn't be the lowest there, nor its charge the stable one. The cell has one defect for about 100 O, and a uniform background cancels any charge. Its O are matched to the perfect film's by the least movement, which also names any vacant site, and a distance from the defect is from the nearest of that site and its H. r²SCAN and LAK are meta-GGAs, and HSE06 is a screened hybrid. A shift is a core electron's binding energy, as XPS sees it, less its element's mean in the perfect cell. An initial-state shift has no hole, and is that of the depth of r²SCAN's 1s level, for the metals too. A shift with the hole comes from the cost in total energy of taking an electron from one atom's O 1s, In 3d, Ga 2p or Zn 2p shell and out of the cell, while the valence electrons relax, without spin, and the atoms and the other core electrons are held. That cost less the 1s level's depth is set against its mean over eight O, or two atoms of that metal, drawn at random from the perfect cell, and the difference is added to the initial-state shift. A defect's cell is aligned with the perfect one on the levels of the half of the atoms that lie furthest from the defect. The atoms described are any hydroxyl's O, the nearest metal to any H on metal and, where electrons are trapped, the nearby metal or pair of metals whose spheres gain most s electrons in r²SCAN. Beside an H, those must also match the metals that hold the electrons in our DFT code. If that leaves no O or no metal, the most changed one is added, which is that within 4 Å whose 1s level the defect moves most, up or down. In, Ga and Zn count as bonded to O within 2.65, 2.35 and 2.5 Å, and to H within 2.45, 2.2 and 2.25, and H to O within 1.3.", "film's_making": "The film is modelled by 8 cubic, periodic and stoichiometric cells of 168 atoms, with no surface and no hydrogen of their own. A learned potential cooled each from a melt, at 10 K/ps from 1,900 to 700 K, in a swollen box that it then released, which left it less dense, with wider voids. r²SCAN relaxed the cells to zero pressure, though a cube keeps a shear stress of about 1 GPa, and aged them: it put a vacancy (neutral, and +2) or a proton at each O, or a hydride beside each metal atom, relaxed, undid that and relaxed again, and kept any form that was over 0.04 eV lower with no O–O or metal–metal bond. A wider search can still find lower ones. A sputtered or ALD film isn't made so, and its structure may differ.", "known_errors": "An initial-state shift can have the wrong sign beside a defect: in our first 450 or so defects, r²SCAN's hole added 0.4 to 1.0 eV at a hydroxyl, and took 0.3 to 1.0 eV from a metal with trapped electrons, 0.2 ± 0.1 from a hydride's metal and 0.1 ± 0.2 from an O beside a vacancy. Beside a charged defect that was alone, with no free carriers, the shifts would be roughly 0.2 eV higher for each positive charge and lower for each negative one, which can be 100% of them, and that isn't added. The few drawn atoms leave the zero of the shifts with a hole unsure by about 0.04 eV, or 8% of a shift of 0.5 eV. In five defects' cells, a cutoff of 600 eV or four k-points moved r²SCAN's shifts by at most 0.01 eV, or 2% of their mean size. Between gases, such shifts were within about 5% of those of PySCF with all electrons, though each metal had only two or three gases. No larger cell was tried, and no second code has repeated a film.", "lab_check": "Against hydroxyls' measured O 1s shifts in eight crystalline hydroxides and oxyhydroxides, r²SCAN's were 14% (0.16 eV) off on average, mostly too small, which passes our bar of 25%. LAK's and HSE06's were 12% off. In amorphous InGaZnO₄, ZnGa₂O₄ and ZnAl₂O₄, seven separations of O 1s from a metal's line, less the same in that metal's own oxide, were 92% (0.23 eV) off in r²SCAN, which misses that bar, though the sources themselves scatter by 0.1 to 0.3 eV. The shifts of metal–metal bonds in GaSe and InSe had the right sign and were 33% too small, but are too few for a test. No shift at a vacancy or a hydride was checked.", "series": "XPS shifts: added H atoms in amorphous InGaZnO₄ of low density (4.75 g/cm³)", "cell": {"name": "cell 8, site 141", "atoms_with_no_defect": "In24 Ga24 Zn24 O96", "side_Å": 13.98, "film's_density_g/cm³": 4.75}, "charge": "−1", "hydrogen_is": "a hydroxyl", "atoms_within_4_Å_of_the_defect_or_described_below,_by_their_numbers_in_this_cell,_xyz_in_Å": "H 168: 0.00 0.00 0.00; O 79: 0.84 -0.38 -0.33; O 111: -1.59 1.13 0.30; O 91: -0.90 -0.99 2.23; In 3: 1.86 1.29 -1.29; Zn 63: -2.69 -0.31 -0.23; In 20: 0.90 -2.26 -1.22; O 107: 1.74 2.29 0.49; O 141: -0.03 2.17 -1.95; Ga 35: -1.26 2.68 -0.68; Ga 28: 0.83 -0.85 2.90; In 2: -1.45 1.18 2.53; O 75: 0.69 1.00 3.08; O 115: -2.42 -2.28 -0.31; O 77: 0.14 -3.48 0.24; In 9: -1.41 -2.84 1.50; O 127: 2.25 -0.06 -2.90; O 148: 2.57 -1.34 2.42; O 92: -0.38 -2.49 -2.83; O 104: 2.98 -2.40 -1.13", "about_this_form": ["Its H is bonded as at charge +1, and metals nearby trap the two further electrons. Except in Ga-rich films with no In, such forms nearly always lie over their site's form at +1 in HSE06, even with the Fermi level at the conduction edge."], "atoms": [{"line": "O 1s of atom 79", "is": "a hydroxyl's O", "neighbours_(and_how_many_O_each_metal_has)": "In at 2.08 Å (4 O), In at 2.18 Å (6 O); H at 0.977 Å", "from_the_defect_Å": 0.98, "in_the_perfect_film": "In at 2.05 Å (4 O), In at 2.08 Å (5 O), In at 2.12 Å (6 O)", "moved_from_there_Å": 0.12, "initial-state_shift_in_r²SCAN_eV": 0.4, "of_which_the_change_from_the_perfect_film_eV": 0.69, "shift_with_the_hole_eV": {"r²SCAN": 1.04, "LAK": 1.23, "HSE06": 1.07}}, {"line": "In 3d of atom 2", "is": "a metal with a share of the trapped electrons", "neighbours": "O at 2.21, 2.24 and 2.26 Å; nearest metal Zn at 2.76 Å", "from_the_defect_Å": 3.15, "in_the_perfect_film": "O at 2.07, 2.08, 2.14, 2.15 and 2.17 Å; nearest metal Ga at 2.84 Å", "moved_from_there_Å": 2.07, "s_electrons_gained_in_r²SCAN": 0.23, "initial-state_shift_in_r²SCAN_eV": 0.4, "of_which_the_change_from_the_perfect_film_eV": 0.36, "shift_with_the_hole_eV": {"r²SCAN": 0.01, "LAK": 0.08, "HSE06": -0.02}}], "other_atoms_within_4_Å": {"columns": "the atom (and its neighbours), its distance from the defect in Å, its initial-state shift in r²SCAN, and the change in that from the perfect film, in eV", "rows": ["O 111 (InGaZn) 1.97 0.13 -0.38", "O 91 (In2Ga) 2.60 0.08 -0.09", "In 3 (6 O) 2.61 -0.41 -0.24", "Zn 63 (4 O) 2.71 0.40 0.06", "In 20 (4 O) 2.72 0.39 0.16", "O 107 (In2Zn, was In3Zn) 2.92 -0.96 -1.01", "O 141 (In2Ga) 2.92 -0.19 -0.13", "Ga 35 (4 O) 3.04 -0.17 -0.17", "Ga 28 (4 O) 3.14 0.10 -0.01", "O 75 (In2Ga) 3.31 -0.07 -0.24", "O 115 (InZn3) 3.34 0.14 -0.03", "O 77 (In2Zn) 3.50 -0.16 0.02", "In 9 (5 O) 3.51 0.06 0.07", "O 127 (In2Ga) 3.67 -0.07 0.10", "O 148 (InGaZn) 3.77 0.12 0.15", "O 92 (InGaZn) 3.79 0.60 0.15", "O 104 (In3Zn) 3.99 0.30 0.01"]}, "initial-state_shifts_in_r²SCAN_of_the_cell's_95_O_other_than_a_hydroxyl's": {"mean_change_from_the_perfect_film_of_the_11_within_4_Å_eV": -0.13, "greatest_eV": {"here": 0.67, "at_the_same_sites_in_the_perfect_film": 0.72}, "number_over_+0.8_eV": {"here": 0, "at_the_same_sites_in_the_perfect_film": 0}}, "rough_addition_to_the_shifts_beside_the_defect_if_it_were_alone,_with_no_background_or_free_carriers,_as_a_point_charge_in_the_film's_calculated_static_permittivity_eV": -0.3, "mean_seconds_for_one_hole_on_16_vCPUs,_with_the_last_two_starting_from_r²SCAN's_orbitals": {"the start in PBEsol": 321, "r²SCAN": 528, "LAK": 649, "HSE06": 2466}, "run_times": ["r²SCAN ground state, with core levels and field gradients, in VASP, 2 runs (168 to 169 atoms): 645 to 868 s each on 16 vCPUs (AMD EPYC).", "single points with a core hole in r²SCAN, then LAK, then HSE06, in VASP, 2 runs (169 atoms): 3,313 to 4,618 s each on 16 vCPUs (AMD EPYC, Intel Xeon).", "LAK ground state, with core levels and field gradients, in VASP (169 atoms): 1,157 s on 16 vCPUs (Intel Xeon).", "HSE06 ground state, with core levels and field gradients, in VASP (169 atoms): 3,571 s on 16 vCPUs (Intel Xeon)."]}